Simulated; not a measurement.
{"formula": "Cs2BiF6", "space_group": "Fm-3m", "property": "effective masses", "method": {"name": "r²SCAN without spin–orbit coupling or phonons, as the bare bands' conductivity masses, averaged over each edge's carriers at 300 K", "program": "The DFT code and BoltzTraP2 26.3.1"}, "notes": ["The distance to the next band is the least at one k-point, among the states within 0.1 eV of the edge.", "The masses are averaged over magnetic domains.", "The moments are held in their order, which a real crystal may have lost at 300 K. Another order, even of nearly the same energy, can halve or double a heavy mass.", "The remaining notes are on the crystal's structure and ground state.", "r²SCAN can choose the wrong magnetic order, or give one to a crystal that really has none."], "caution": "Some of these results are doubtful; see the notes after them.", "structure": {"cell": {"a": 9.33}, "sites": [["Cs", "8c", 0.25, 0.25, 0.25], ["Bi", "4a", 0, 0, 0], ["F", "24e", 0.2284, 0, 0]], "relaxed_in": "r²SCAN", "starting_structure": "a calculated one from the Alexandria database"}, "values": {"electron_mass_mₑ": 7.2, "electron_density_of_states_mass_mₑ": 5.0, "effective_density_of_conduction_states_at_300_K_per_cm3": 2.8e+20, "distance_to_the_next_conduction_band_of_its_spin_eV": "over 5", "hole_mass_mₑ": 9.8, "hole_density_of_states_mass_mₑ": 8.4, "effective_density_of_valence_states_at_300_K_per_cm3": 6.1e+20, "distance_to_the_next_valence_band_of_its_spin_eV": 2.69}, "ground_state": {"method": "r²SCAN", "program": "dft", "energy_above_hull_meV_per_atom": 60, "magnetic_order": "antiferromagnetic"}, "notes_on_the_results": {"notes": ["Electrons: 7.19 mₑ in all directions. Their density-of-states mass, with all bands and valleys, is 4.95 mₑ. At the edge's own wavevector, the next band of its spin lies 5.19 eV higher. Among the states within 0.1 eV of the edge, that vertical distance falls to about 5.16 eV.", "The gap of these bands, 0.56 eV, is well under HSE06's, 1.48, so their edges may be other states than the real ones, or have other shapes.", "The magnetic cell is twice as large as the crystal's primitive cell. That folds the bands, so the next band can be the same one, brought from another wavevector.", "The remaining notes are on the crystal's structure and ground state.", "Another structure of this formula, one from OQMD in space group P-3m1, lies 39 meV per atom below the crystal.", "Each spin is spread over several atoms or lies between them. The spin density's absolute value adds up to 1.11 μB per formula unit, and the moments within atomic spheres, without their signs, to 0.87. The state that counts as parallel spins has a net moment of 1.00 μB per formula unit.", "Where a spin is spread over several atoms, as here, the gap in r²SCAN was typically about half of HSE06's in our tests.", "By the formula's charges, its Bi has a partly filled s shell, so in the real crystal those ions may split into two valences, and have no moments. In our tests the lowest forms of BaBiO₃, SrBiO₃ and BiO₂ had two Bi sites and no moments."], "on_the_method": {"known_error": "We have no test on magnets or on bands as narrow as its electrons' and holes', whose masses depend strongly on the functional, and whose real carriers often hop as small polarons."}}, "run_times": {"this_property": ["r²SCAN single point with band energies, 2 runs (18 atoms, 108 k-points, spin-polarised): 38 s (bands at 24 k-points) and 2.8 min (bands at 129 k-points) on 4 vCPUs (Intel Xeon).", "r²SCAN single point with band energies, 2 runs (18 atoms, 108 k-points, bands at 320 k-points, spin-polarised): 52 to 62 s each on 16 vCPUs (Intel Xeon).", "BoltzTraP2, band interpolation and Boltzmann transport (18 atoms, 4 bands, 113 irreducible k-points): 5 s on 4 vCPUs (AMD EPYC).", "Together these used 44 vCPU-minutes."]}}